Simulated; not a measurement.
{"property": "XPS core-level shifts at a defect", "host": "Hf₀.₅Zr₀.₅O₂ in hafnia's polar orthorhombic form, with Hf and Zr in alternate (001) planes", "formula": "HfZrO4", "space_group": "Pc", "defect": "Sc on a site of Hf next to Y on a site of Hf", "symbol": "Sc_Hf–Y_Hf(0)", "charge": 0, "series": ["Core-level shifts of Y in Hf₀.₅Zr₀.₅O₂ in hafnia's polar orthorhombic form, with Hf and Zr in alternate (001) planes", "Core-level shifts of Sc in Hf₀.₅Zr₀.₅O₂ in hafnia's polar orthorhombic form, with Hf and Zr in alternate (001) planes", "Core-level shifts of the host's atoms around a guest on a site of Hf next to Y on a site of Hf in Hf₀.₅Zr₀.₅O₂ in hafnia's polar orthorhombic form, with Hf and Zr in alternate (001) planes"], "method": "Every value is calculated by DFT, and not measured, in the plane-wave PAW program VASP 6.6.1. The cell has 144 sites, on a lattice from r²SCAN in our DFT code, with one mean-value k-point, a cutoff of 410 eV and the PAW files Hf_sv_GW, O, Sc_sv, Y_sv and Zr_sv. The start is the lowest state of this charge in an earlier search of many sites, shapes and spins, in r²SCAN and HSE06, and in further HSE06 relaxations that bettered it. Its relaxation is in the meta-GGA r²SCAN, as a closed shell. That state's bonds, charges and core levels are used to choose at most three atoms, within 5.5 Å of the defect. On that structure, r²SCAN, the screened hybrid HSE06 and the GGA PBEsol give each one's binding energy as the difference of two total energies (ΔSCF), without and with a whole core hole. Its electron leaves the cell, the valence electrons relax, and the atoms and the other core electrons are held. The hole has no spin, and there is no spin–orbit coupling. Such an energy holds a constant of the PAW file, so only its shift is given, from a reference in the same supercell. Our own code aligns each cell with the perfect one by its far atoms' core levels, and takes out the potential of a charged defect's images, as Kumagai and Oba's point charges (Phys. Rev. B 89, 195205) in the crystal's calculated static permittivity. Bader charges are from critic2, with the smooth valence density summed in the whole density's basins, so they can differ from all-electron ones. The warm-ups start from neutral atoms' density, which in a charged cell draws a harmless warning from VASP's mixer (BRMIX).", "definitions": "A positive shift is to a higher binding energy. It's that between two peaks of one sample, with one Fermi level, in the limit of few defects. A defect that moves the Fermi level also moves all the peaks together, which isn't counted. A charged defect's own potential is counted, with no screening by free carriers or by a nearby defect of the other sign. The initial-state part is from the Kohn–Sham core level in the ground state, and the screening part is the rest, which is negative where the electrons screen the hole better than at the reference. The final state is the one that an SCF with a closed shell reached, and there are no satellites, widths or intensities. Few atoms lie beside a dilute defect, so a shift doesn't show that its peak could be seen. A small v is a vacancy.", "lab_check": "This method missed its lab check, whose mark was a mean miss of 25%. On 36 shifts of a host's atom with one or two known bonds changed, r²SCAN's mean miss was 0.63 eV, or 56% of the measured shifts' mean size (59% in HSE06 and 52% in PBEsol). Of the 34 that were measured at 0.3 eV or more, it gave 33 the right sign and 1 almost no shift, but it gave the smaller shift of Si–H in silicon the wrong sign. All are lines of O, C, Si, Ge or As, so no metal's line was checked, and none was measured at a lone defect in a bulk crystal. They are of the same bond at a surface, at an interface or in a film, where its strain, screening and charge differ. Our shift was too large in 13 of the 14 where our defect was charged (mostly O–H), and too small in 15 of the 22 where it was neutral. On 6 shifts between two forms of a guest, mostly in heavily doped or implanted samples, r²SCAN's mean miss was 2.55 eV (89%), with every sign right. Most of that miss is from two shifts in SiO₂ between forms of opposite charge, which it made about 2.5 times too large.", "known_error": "In our tests in r²SCAN, a cell about twice as large moved 35 shifts at 16 charged defects by a mean 0.02 eV (1.5% of their mean size) and at most 0.08, and 12 shifts at 6 neutral ones by a mean 0.04 eV (6%) and at most 0.15, at a deep defect in silicon. A cutoff of 600 eV with harder PAW files for the light elements moved 20 shifts by a mean 0.01 eV (0.7%). Like atoms' core levels in the perfect cells differ by up to 0.04 eV, and mostly by under 0.01, so a shift of under 0.1 eV means little. Searching 61 defects again, with three times the random moves, found a lower state at 7 of their 183 stable charges (4%).", "lines": [{"line": "Y 3d", "atom": "Y1", "which": "the defect's own Y", "neighbours_in_r²SCAN": "7 O at 2.14 to 3.05 Å", "Bader_charge_in_r²SCAN_e": 2.22, "against": "the line of Y_Hf(-1) in the same crystal", "shift_eV": {"r²SCAN": 0.38, "HSE06": 0.41, "PBEsol": 0.36}, "agreement_between_methods": "The three methods agree on the sign. They span 0.05 eV, or 13% of their mean size.", "parts_in_r²SCAN_eV": {"initial_state": 0.41, "screening": -0.03}, "alignment_and_images_included_in_r²SCAN_eV": 0.08, "reference_sites_in_r²SCAN": [{"neighbours": "7 O at 2.16 to 2.35 Å", "Bader_charge_e": 2.24}]}, {"line": "Sc 2p", "atom": "Sc2", "which": "the defect's own Sc", "neighbours_in_r²SCAN": "7 O at 2.01 to 2.25 Å", "Bader_charge_in_r²SCAN_e": 2.08, "against": "the line of Sc_Hf(-1) in the same crystal", "shift_eV": {"r²SCAN": -0.02, "HSE06": 0.01, "PBEsol": -0.03}, "agreement_between_methods": "The three methods agree that it's within 0.1 eV of zero. They span 0.04 eV.", "parts_in_r²SCAN_eV": {"initial_state": -0.07, "screening": 0.05}, "alignment_and_images_included_in_r²SCAN_eV": 0.1, "reference_sites_in_r²SCAN": [{"neighbours": "7 O at 2.07 to 2.33 Å", "Bader_charge_e": 2.12}]}, {"line": "O 1s", "atom": "O4", "which": "the O whose bonds the defect changes most, or one of several such, which is on or near a site of its own, 2.1 Å from the nearest part of the defect", "neighbours_in_r²SCAN": "1 O at 1.50 Å, 1 Sc at 2.06 Å, 1 Zr at 2.21 Å and 1 Y at 3.05 Å", "Bader_charge_in_r²SCAN_e": -0.72, "against": "the line of O on the same kind of site in the perfect crystal", "note": "With the hole the lowest empty level lies only 0.12 eV in PBEsol above the highest filled one, at this k-point, and the far atoms feel only part of the charge that they do of a hole in the perfect crystal (73% in PBEsol). So some charge may have fallen towards that hole, or another final state may lie close by, and this shift is less sure.", "shift_eV": {"r²SCAN": 2.59, "HSE06": 2.79, "PBEsol": 2.41}, "shift_from_the_mean_line_of_all_its_sites_eV": {"r²SCAN": 2.37, "HSE06": 2.55, "PBEsol": 2.19}, "agreement_between_methods": "The three methods agree on the sign. They span 0.38 eV, or 15% of their mean size.", "parts_in_r²SCAN_eV": {"initial_state": 2.54, "screening": 0.05}, "alignment_and_images_included_in_r²SCAN_eV": -0.1, "reference_sites_in_r²SCAN": [{"share": 0.25, "neighbours": "2 Hf at 2.12 to 2.24 Å and 2 Zr at 2.15 to 2.26 Å", "Bader_charge_e": -1.34, "shift_from_the_mean_eV": 0.21}, {"share": 0.25, "neighbours": "2 Hf at 2.13 to 2.25 Å and 2 Zr at 2.13 to 2.26 Å", "Bader_charge_e": -1.34, "shift_from_the_mean_eV": 0.23}, {"is_this_atom's": true, "share": 0.25, "neighbours": "2 Hf at 2.04 to 2.13 Å and 1 Zr at 2.17 Å", "Bader_charge_e": -1.32, "shift_from_the_mean_eV": -0.22}, {"share": 0.25, "neighbours": "2 Zr at 2.04 to 2.16 Å and 1 Hf at 2.13 Å", "Bader_charge_e": -1.32, "shift_from_the_mean_eV": -0.22}]}], "structure_in_r²SCAN": {"shape": "One Y lies on a 7-fold site of Hf, with 7 O at 2.14 to 3.05 Å. One Sc lies 0.30 Å from a 7-fold site of Hf, with 7 O at 2.01 to 2.25 Å. Those two atoms are 4.02 Å apart. Of the host's other atoms, these have drawn together: O–O from 2.72 to 1.50 Å.", "largest_force_eV_per_Å": 0.03, "triplet_above_the_closed_shell_at_this_structure_and_k_point_eV": 3.33, "nearest_and_most_shifted_atoms": {"columns": "atom, x, y and z (Å from the defect's middle), Bader charge (e), and initial-state shift (eV; O 1s, Sc 2p, Y 3d and Zr 3d) from its own site in the perfect crystal, or for one of the defect's own atoms from its reference", "rows": ["Y1 -1.355 1.481 -0.042 +2.22 +0.41", "Sc2 1.355 -1.481 0.042 +2.08 -0.07", "O3 -0.060 -2.286 1.217 -1.33 -0.08", "O4 1.326 0.333 -0.930 -0.72 +2.54", "O5 2.635 -2.663 1.199 -1.33 +0.02", "O6 2.484 -2.596 -1.381 -1.35 -0.09", "O7 -2.113 -0.343 -0.871 -1.35 -0.24", "O8 -2.729 2.544 1.221 -1.34 -0.16", "O9 1.910 -0.277 1.782 -1.31 -0.26", "O10 -0.658 0.415 1.798 -1.34 -0.17", "O11 -0.218 -2.243 -1.365 -1.34 -0.13", "O12 2.785 -0.002 -0.874 -0.76 +2.84", "O13 -0.094 2.756 -1.409 -1.38 -0.10", "O14 -2.916 2.541 -1.384 -1.34 -0.16", "O15 0.021 2.875 1.202 -1.35 -0.23", "O16 -3.325 -0.187 1.645 -1.33 +0.03", "Zr17 3.670 -1.264 -2.728 +2.66 +0.18", "Zr18 -1.578 -1.239 -2.657 +2.66 -0.18", "O19 5.592 0.420 -0.858 -1.33 +0.26"]}, "references": {"Sc_Hf(-1)": "One Sc lies on a 7-fold site of Hf, with 7 O at 2.07 to 2.33 Å.", "Y_Hf(-1)": "One Y lies on a 7-fold site of Hf, with 7 O at 2.16 to 2.35 Å."}, "primitive_cell_Å": ["0.0000 5.0511 0.0000", "-0.0077 0.0000 5.0781", "5.2654 0.0000 -0.0080"], "supercell_matrix": [[-2, 1, -1], [1, -2, -1], [-1, -2, 1]], "nearest_image_Å": 12.5}, "run_times": ["r²SCAN relaxation in VASP, with core levels and a triplet's single point, 3 runs (144 atoms): 928 to 1,505 s each on 16 vCPUs (AMD EPYC, Intel Xeon).", "r²SCAN relaxation of the perfect cell in VASP, with core levels (144 atoms): 748 s on 16 vCPUs (AMD EPYC).", "r²SCAN single point in VASP, and its Bader charges in critic2, 4 runs (144 atoms): 177 to 280 s each on 16 vCPUs (AMD EPYC, Intel Xeon).", "r²SCAN single points without a core hole and with each, in VASP, from a semilocal warm-up, 4 runs (144 atoms): 811 to 1,441 s each on 16 vCPUs (AMD EPYC).", "HSE06 single point without a core hole, in VASP, from a semilocal warm-up, 4 runs (144 atoms): 1,276 to 1,751 s each on 16 vCPUs (AMD EPYC).", "HSE06 single point with a core hole, in VASP, from a semilocal warm-up, 9 runs (144 atoms): 953 to 1,878 s each on 16 vCPUs (AMD EPYC, Intel Xeon).", "PBEsol single points without a core hole and with each, in VASP, from a semilocal warm-up, 4 runs (144 atoms): 399 to 803 s each on 16 vCPUs (AMD EPYC).", "PBEsol single point without a core hole, in VASP, from a semilocal warm-up (144 atoms): 122 s on 16 vCPUs (AMD EPYC)."]}